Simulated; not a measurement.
{"property": "adsorption energy", "adsorbate": "NH3", "adsorbate_name": "ammonia", "adsorbate_formula": "H3N", "surface": "bare α-Al₂O₃(1-102)", "series": ["Adsorption of the hydrides of C, N, O and F on bare α-Al₂O₃(1-102), changing the element", "Adsorption of NHx on bare α-Al₂O₃(1-102), changing the number of H", "Adsorption of NH3 on bare Al₂O₃, changing its form and face", "Adsorption of NH3 on α-Al₂O₃(1-102), changing how the surface is ended"], "definition": "The energy of the slab with one adsorbate, less those of the relaxed clean slab and the free adsorbate, so that a negative one means binding. It has no zero-point, thermal or spin–orbit term.", "method": "Plane-wave PAW DFT, with a dipole correction and Gaussian smearing of 0.01 eV, extrapolated to none. r²SCAN+rVV10 relaxed the slabs at a cutoff of 570 eV with the Γ point. rev-vdW-DF2, RPBE-D3, HSE06-D3 and ωB97M-V are self-consistent single points on those structures, at 510 eV (570 for ωB97M-V). D3 is the dftd3 library's, with zero damping for RPBE and Becke–Johnson damping for HSE06. The free adsorbate is in a box, at Γ. The DFT code's cutoffs are the middle of a smooth edge, and its single points have its search for lower electronic states. The slab's runs have no spin, and that with the adsorbate was tested for a magnetic state.", "slab": "The slab was cut from the bulk crystal, with 3 layers of five planes, of which the lowest is held. Its back is bare and relaxed. Its cell has 90 O and 60 Al, and one adsorbate on one side, which is 0.82 per nm².", "search": "The learned potential PET-MAD with D3 proposed poses from 80 starts and 48 further moves. DFT took a few steps in 2 trials, and went on to relax 1. The search was for the whole molecule, and didn't look for its reactions, whose products may lie much lower. Starts were put in contact, so a barrier may lie between the gas and a structure here.", "known_errors": "Against 25 measured energies of small molecules on bare MgO, TiO₂ and ZnO, r²SCAN+rVV10 passed our check. It missed them by 0.12 eV on average (20% of their mean), always binding too strongly, and changes between like cases by 0.08 eV (23%). The other methods' errors in the energies were 9% in rev-vdW-DF2, 17% in RPBE-D3, 24% in HSE06-D3 and 19% in ωB97M-V. In 76 adsorptions of molecules on silicon and, less often, its oxide and nitride, mostly weak ones, the mean differences from our values corrected to CCSD(T) were 8% (0.05 eV) for r²SCAN+rVV10, 10% for rev-vdW-DF2, 12% for ωB97M-V, 15% for RPBE-D3 and 17% for HSE06-D3. In 70 random cases, two searches that were at least as thorough as this one differed by over 0.05 eV in five (by up to 1.2 eV, or about 50%), and in a sixth only one of them found a minimum with the molecule whole. So a lower structure is missed in a few per cent or more. In 25 cases, 1.3 to 2 times the area moved the energy by 0.02 eV on average (1%), and 0.19 at most. In 27 cases on nine crystalline faces, a slab half as thick again moved it by 0.01 eV on average (1%) and 0.08 at most, but on rutile TiO₂(110) the thickness moved it by up to 0.3 eV (12%).", "adsorption_energy_eV": {"r²SCAN+rVV10": -1.76, "rev-vdW-DF2": -1.63, "RPBE-D3": -1.56, "HSE06-D3": -1.73, "ωB97M-V": -1.72}, "agreement": "The 5 functionals agree on the sign. They span 0.20 eV, or 11% of r²SCAN+rVV10's value.", "log10_of_the_desorption_rate_per_s": {"about": "Only an estimate, which takes the binding energy for the barrier. Its prefactor of 1e15 per second is assumed, and could be off by two or three powers of ten. Each 0.1 eV of error in the energy is about another, and r²SCAN+rVV10 mostly binds too strongly, so the true rate is probably higher, and may lie outside the range. A reaction may come first.", "150 °C": {"r²SCAN+rVV10": -6, "range_over_the_functionals": [-6, -4]}, "300 °C": {"r²SCAN+rVV10": 0, "range_over_the_functionals": [0, 1]}}, "in_r²SCAN+rVV10": {"geometry": {"about": "A bond here is a distance within 0.4 Å of the sum of two covalent radii, or 0.3 Å with H.", "binding": "Its N is bonded to 1 Al of the surface. It donates 1 hydrogen bond.", "bonds_to_the_surface": {"adsorbate N (which had bonds to 3 H) to surface Al (which had bonds to 5 O)": {"ang": [1.99], "bond_index_ICOBI": [0.42]}}, "hydrogen_bonds_ang": [{"adsorbate N–H···O": 1.94}], "height_of_its_lowest_N_over_the_outermost_O_ang": 1.53, "its_most_changed_bonds_free_and_adsorbed_ang": {"N–H": [[1.013, 1.033], [1.013, 1.015], [1.013, 1.014]]}, "angles_free_and_adsorbed_deg": {"at its bonded N": [[106.4, 106.5, 106.5], [108.1, 109.1, 110.3]]}, "largest_move_in_the_slab_but_for_H_ang": {"Al": 0.19}, "shortest_distance_to_its_periodic_images_ang": 9.32}, "parts_of_the_energy_eV": {"straining_the_slab": 0.31, "straining_the_adsorbate": 0.02, "joining_the_two_in_those_shapes": -2.09}, "rVV10's_term_within_the_whole_eV": -0.15, "bader_charges_e": {"net_on_the_adsorbate's_atoms": 0.01, "at_its_closest_bonds_before_and_after": {"adsorbate N (which had bonds to 3 H)": [-1.05, -1.27], "surface Al (which had bonds to 5 O)": [2.58, 2.59]}}, "dipole_of_the_free_adsorbate_debye": 1.5, "shift_of_the_vacuum_level_on_adsorption_eV": -0.67, "vibrations": {"about": "Harmonic and unscaled. The slab is fixed but for atoms bonded to the adsorbate (unless 6.5 or more times as heavy as their partner), so some modes are partly the slab's. The zero-point change is with all of it fixed. The adsorbed list has only modes with over 12% of their kinetic energy on the adsorbate. Modes against the surface are rough, and those under 100 cm⁻¹ aren't listed.", "free_per_cm": [3594, 3594, 3467, 1668, 1667, 1039], "adsorbed_per_cm": [3576, 3503, 3197, 1675, 1640, 1241, 763, 674, 538, 457, 408, 331, 285, 187, 123], "change_of_zero_point_energy_on_adsorption_eV": 0.14}, "structure": {"about": "In Å, from the slab's nearest atom, with z along the outward normal.", "cell_ang": [[10.798, 0.0, 0.0], [0.674, 11.272, 0.0], [0.0, 0.0, 26.0]], "adsorbate": ["N 1.74 -1.70 1.51", "H 0.91 -1.12 1.29", "H 1.47 -2.47 2.11", "H 2.42 -1.14 2.00"], "nearest_atoms_of_the_slab": ["O 0.00 0.00 0.00", "Al 2.43 -2.32 -0.25", "O 2.21 -0.51 -0.98", "O 0.52 -2.56 -0.95", "O 2.22 -4.14 -0.01", "O 4.21 -2.26 -0.02", "Al 1.35 1.18 -0.48", "Al 0.45 -0.87 -1.73", "O -1.96 -1.85 -0.02", "Al -1.73 -0.09 -0.45", "O 4.64 0.40 -0.02", "Al -1.10 -3.35 -0.46"]}}, "orbital_levels_from_the_vacuum_eV": {"about": "A thin slab's edges differ from a thick crystal's, and may be those of either face. An empty level within 1.2 eV of the vacuum is left out.", "r²SCAN+rVV10": {"clean_slab_over_the_whole_zone": {"highest_filled": -6.55, "lowest_empty": -1.76}, "free_adsorbate": {"highest_filled": -6.49}, "with_the_adsorbate_on_the_mesh": {"highest_filled": -5.9, "lowest_empty": -1.24, "shares_of_those_on_the_adsorbate": [0.0, 0.16]}}, "HSE06": {"clean_slab_over_the_whole_zone": {"highest_filled": -7.35, "lowest_empty": -1.57}, "free_adsorbate": {"highest_filled": -7.36}, "with_the_adsorbate_on_the_mesh": {"highest_filled": -6.69, "shares_of_those_on_the_adsorbate": [0.0]}}}, "runs_below": "They are those on the slab with its adsorbate, and any that ran out of memory. The references' had like inputs, and are left out with their warnings. The first steps were stopped after six on purpose, which the DFT code can call a failure.", "run_times": ["search for poses with the learned potential PET-MAD-S 1.6.0 and D3 (154 atoms): 1,984 s on 16 vCPUs (AMD EPYC).", "r²SCAN+rVV10 first steps from several poses in the DFT code (154 atoms): 161 s on 8 vCPUs (AMD EPYC).", "r²SCAN+rVV10 forces at displaced structures, for vibrations, in the DFT code (154 atoms): 779 s on 8 vCPUs (AMD EPYC).", "r²SCAN+rVV10 single point (154 atoms): 223 s on 8 vCPUs (AMD EPYC).", "rev-vdW-DF2 and RPBE single points (154 atoms): 51 s on 8 vCPUs (AMD EPYC).", "HSE06 single point (154 atoms): 13 s on one H200.", "ωB97M-V single point (154 atoms): 18 s on one H200."]}